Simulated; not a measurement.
{"series": "Knocking atoms off a rearranged form of amorphous Al₂O₃ with OH, then modified (OH replaced by Br: 6 in the cell, or 5.4 per nm²), along the normal", "what_changes": "the kicked atoms", "about": "These values are gathered from the members' own records, and the series may have further members that aren't given here. A pair of members is compared in the methods that have both. The methods disagree on it if two put it in opposite orders, each by more than any stated margin, and it's otherwise too close to tell if one is within that margin. Signs are counted likewise. A percentage is null where the mean size is within the margin. Agreement between methods doesn't show that they're right.", "quantities": [{"quantity": "the least kick that takes it off, in eV", "methods_and_checks": ["Molecular dynamics in r²SCAN in VASP, on few k-points, with each threshold found to within 3%. Where surfaces are compared, each has one site, chosen for its few bonds to the host, and beside a foreign atom if any is. It needn't be the easiest site. A group's atoms all get the same velocity, and the threshold for a recoil of just one of them could be quite different. A sample was searched again in other functionals. Three thresholds in r²SCAN were checked against electron-beam damage. A threshold's largest part is the energy to free an atom, which was checked by 24 elements' cohesive energies, without zero-point or spin–orbit terms. In r²SCAN those are a mean of 0.36 eV (6%) off, and the differences between elements 0.51 eV (25%), of which 94% have the right sign. The three thresholds meet the marks that were set beforehand, and those differences miss theirs, of 20%. Neither check has a surface of this sort, so it's unchecked."], "members": [{"member": "AlBr from atom 76, with 4 bonds to Al and O", "note": "A weaker kick tears the group apart, so this doesn't show how strongly its leading atom is held. Its own record lists doubts.", "r²SCAN": 53.3}, {"member": "AlBr₂ from atom 90, with 2 bonds to O", "note": "A weaker kick tears the group apart, so this doesn't show how strongly its leading atom is held. Its own record lists doubts.", "r²SCAN": 41.5}]}, {"quantity": "the frozen removal energy, in eV", "methods_and_checks": ["In VASP, on few k-points. The energy to take the kicked atoms far away with every atom frozen, theirs and the slab's, as single points on the r²SCAN structure. The slab and the free atoms are each neutral, and each the lowest that a few starting spins led to. The other methods start from r²SCAN's electronic states, and only rVV10 has long-range dispersion. Nothing relaxes, so it's more than a desorption energy. It can't be measured."], "members": [{"member": "AlBr from atom 76, with 4 bonds to Al and O", "note": "Its own record lists doubts.", "r²SCAN": 12.06, "r²SCAN+rVV10": 12.42, "PBEsol": 11.47, "RPBE": 9.95, "HSE06": 12.03}, {"member": "AlBr₂ from atom 90, with 2 bonds to O", "note": "Its own record lists doubts.", "r²SCAN": 7.88, "r²SCAN+rVV10": 8.3, "PBEsol": 7.55, "RPBE": 6.26, "HSE06": 7.81}], "agreement": {"margin": 0.1, "all methods": {"on_each_member's_sign": {"agree": 2, "disagree": 0}, "on_each_pair's_order": {"agree": 1, "disagree": 0}}, "r²SCAN+rVV10 against r²SCAN": {"on_each_member's_sign": {"agree": 2, "disagree": 0}, "on_each_pair's_order": {"agree": 1, "disagree": 0}, "mean_difference": 0.39, "mean_absolute_difference_as_percent_of_the_mean_size": 3.9, "mean_absolute_difference_in_changes_between_members_as_percent_of_their_mean_size": 1.4}, "PBEsol against r²SCAN": {"on_each_member's_sign": {"agree": 2, "disagree": 0}, "on_each_pair's_order": {"agree": 1, "disagree": 0}, "mean_difference": -0.46, "mean_absolute_difference_as_percent_of_the_mean_size": 4.6, "mean_absolute_difference_in_changes_between_members_as_percent_of_their_mean_size": 6.2}, "RPBE against r²SCAN": {"on_each_member's_sign": {"agree": 2, "disagree": 0}, "on_each_pair's_order": {"agree": 1, "disagree": 0}, "mean_difference": -1.87, "mean_absolute_difference_as_percent_of_the_mean_size": 18.7, "mean_absolute_difference_in_changes_between_members_as_percent_of_their_mean_size": 11.7}, "HSE06 against r²SCAN": {"on_each_member's_sign": {"agree": 2, "disagree": 0}, "on_each_pair's_order": {"agree": 1, "disagree": 0}, "mean_difference": -0.05, "mean_absolute_difference_as_percent_of_the_mean_size": 0.5, "mean_absolute_difference_in_changes_between_members_as_percent_of_their_mean_size": 1.0}}}]}